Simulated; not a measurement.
{"formula": "Sr3Mg2Cu2Sb4", "space_group": "P-3m1", "property": "surface energy and band edges", "of": {"face": "(1 0 -1 0)", "terminations": ["Cu (out of MgCuSb2), with Sb (out of MgCuSb2) at 1.32 Å, 2 Sr (out of 3 Sr) at 2.64 Å and MgCuSb2 at 3.97 Å beneath it as cut", "Sr (out of 3 Sr), with MgCuSb (out of MgCuSb2) at 1.32 Å, MgSb2 (out of MgCuSb2) at 2.64 Å and 3 Sr at 3.97 Å beneath it as cut"]}, "method": {"name": "r²SCAN+rVV10 on a slab", "program": "dft"}, "notes": ["The cut isn't flat, but goes round some atoms.", "The slab's two sides differ, so its energy and stress are their means, and any pair of numbers is in the order of the terminations.", "The slab is bare and stoichiometric. A learned potential (PET-OMat) chose its cut.", "The values leave out spin–orbit coupling.", "The remaining notes are on the crystal's structure and ground state.", "With spin–orbit coupling a gap in r²SCAN+rVV10 is usually too narrow, so it needn't be nearer the real one than the gap without."], "caution": "Some of these results are doubtful; see the notes after them.", "values": {"mean_surface_energy_J_per_m2": null, "ionisation_energy_eV": null, "electron_affinity_eV": null}, "structure": {"cell": {"a": 4.58, "c": 16.632}, "sites": [["Sr", "1a", 0, 0, 0], ["Sr", "2c", 0, 0, 0.2612], ["Mg", "2d", "1/3", "2/3", 0.4408], ["Cu", "2d", "1/3", "2/3", 0.8687], ["Sb", "2d", "1/3", "2/3", 0.1305], ["Sb", "2d", "1/3", "2/3", 0.6158]], "relaxed_in": "r²SCAN+rVV10", "starting_structure": "a calculated one from the Alexandria database", "slab": {"atoms": 55, "thickness_A": 19.8, "surface_cell": {"a": 4.58, "b": 16.63, "gamma": 90.0}}}, "ground_state": {"method": "r²SCAN+rVV10", "program": "dft", "energy_above_hull_meV_per_atom": 11, "magnetic_order": "none"}, "notes_on_the_results": {"notes": ["As cut, the slab seems to have an electric field inside, from a polar cut or from charge that passes between its sides, and it wasn't relaxed. Another termination of this face needn't have one. Such a field tilts a slab's levels, and makes its energy depend on its thickness. So its figures are unreliable, and none is given as a value.", "The cut breaks 9.2 Sr–Sb (3.34 to 3.42 Å), 2.6 Cu–Sb (2.64 Å) and 2.6 Mg–Sb (2.81 Å) bonds per nm², besides 9.2 Sr–Cu (3.42 to 3.43 Å) and 1.3 Mg–Mg (3.30 Å) contacts, for the two new faces together.", "The remaining notes are on the crystal's structure and ground state.", "In r²SCAN+rVV10, a gap as narrow as this crystal's is often half the real one, or less."], "on_the_method": {"known_error": "None applies, since it gives no value."}}, "run_times": {"this_property": ["The learned potential PET-OMat, first guess at the structure, which DFT may not use (11 atoms): 12 s on 4 vCPUs (AMD EPYC).", "The learned potential PET-OMat, screening and relaxations of candidate slabs, 4 runs (at most 128 atoms): from 32 s (1 face) to 5.2 min (13 faces) on 16 vCPUs (AMD EPYC), summing to 7.7 min.", "r²SCAN+rVV10 relaxation in a fixed cell (11 atoms, 25 k-points, cell with vacuum, 4 steps): 13 s on 4 vCPUs (AMD EPYC).", "r²SCAN+rVV10 relaxation in a fixed cell, 5 runs (cell with vacuum): from 13 s (22 atoms, 25 k-points, 2 steps) to 3.9 min (110 atoms, 6 k-points, 7 steps) on 16 vCPUs (AMD EPYC), summing to 7.4 min.", "r²SCAN+rVV10 single point, 5 runs (11 atoms): from 10 s (16 k-points, cell with vacuum) to 25 s (126 k-points) on 4 vCPUs (AMD EPYC), summing to 83 s.", "r²SCAN+rVV10 single point, 11 runs: from 10 s (22 atoms, 49 k-points, cell with vacuum) to 3.3 min (55 atoms, 48 k-points, cell with vacuum) on 16 vCPUs (AMD EPYC), summing to 12 min.", "r²SCAN+rVV10 single point with band energies, 3 runs (cell with vacuum): from 15 s (22 atoms, 49 k-points, bands at 12 k-points) to 6.7 min (110 atoms, 8 k-points, bands at 14 k-points) on 16 vCPUs (AMD EPYC), summing to 9.2 min.", "r²SCAN+rVV10 single point with band energies, 2 runs (11 atoms, bands at 1 k-point): 10 s (72 k-points) and 10 s (98 k-points) on 4 vCPUs (AMD EPYC).", "HSE06 single point (11 atoms, 72 k-points): 26 s on 16 vCPUs (AMD EPYC).", "HSE06 single point, 3 runs (cell with vacuum): from 14 s (11 atoms, 16 k-points) to 2.6 min (66 atoms, 2 k-points) on 16 vCPUs (AMD EPYC), summing to 4.8 min.", "Together these used 11 vCPU-hours.", "These runs were for 4 cuts of its faces together."]}}